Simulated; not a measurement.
{"formula": "ScTiGe", "space_group": "P-62m", "property": "magnetic ground state among collinear orders", "method": {"name": "r²SCAN", "program": "dft", "known_error": "On metals with no moment on V to Ni or in an f shell in our tests, it told rightly whether a magnet has a net moment or is an antiferromagnet in 4 of 7, gave moments to 7 of 18 that have no magnetic order, and made weak magnets' moments several times too large. Its competing phases and elements may have used any of our builds. Put on one zero, their energies agreed within 0.13 meV per atom in nine of ten, but about one magnetic run in fifty ended in another state."}, "notes": ["The moments are spins alone, and a site's is that within a sphere whose radius is about 0.4 of its atom's shortest bond.", "A label such as Ge2 counts that element's sites, in the structure's order.", "r²SCAN can give a metal moments that are too large, or that the real one lacks, and can choose the wrong order."], "caution": "Some of these results are doubtful; see the notes after them.", "values": {"magnetic_order": "ferrimagnetic", "kind_of_order_is_decided_in_this_method": true, "net_moment_μB_per_formula_unit": 0.24, "magnetisation_T": 0.051, "site_moments_μB": {"Sc": 0.06, "Ti": [1.13, -0.92], "Ge2": [0.08, -0.08]}, "spin_polarisation_at_fermi_level_percent": -12, "list_of_orders": [{"order": "the ground state's order (spins opposed in none of the Ti–Ti pairs at 3.04 Å and all at 3.87 Å)", "energy_meV_per_magnetic_atom": -13.9}, {"order": "spins opposed in all of the Ti–Ti pairs at 3.04 Å and all at 3.87 Å (0.9 μB on only 2/3 of the Ti)", "energy_meV_per_magnetic_atom": -8.8}, {"order": "parallel spins (0.2 μB on Sc and 0.6 μB on Ti)", "energy_meV_per_magnetic_atom": 0}]}, "structure": {"cell": {"a": 7.077, "c": 3.861}, "sites": [["Sc", "3f", 0.4071, 0, 0], ["Ti", "3g", 0.746, 0, 0.5], ["Ge", "1a", 0, 0, 0], ["Ge", "2d", "1/3", "2/3", 0.5]], "relaxed_in": "r²SCAN", "starting_structure": "a calculated one from the Alexandria database"}, "ground_state": {"method": "r²SCAN", "program": "dft", "energy_above_hull_meV_per_atom": 84}, "notes_on_the_results": {"notes": ["By their coarse meshes of k-points, the list's energies can be several meV off.", "The polarisation is averaged over about 0.1 eV, and is negative since it favours the minority spin.", "The crystal lies 84 meV per atom above another structure of this formula, one built by analogy with a form of LuTiGe, in space group P4/nmm.", "Spins are parallel out to 3.11 Å, and opposed in all of the Ti–Ti pairs at 3.86 Å and in none at 4.65 Å.", "This is the lowest state found from 16 collinear starts. The list's distances and energies, per Ti, are from rougher runs with fewer k-points, on the structure relaxed from parallel spins. With the two compared states relaxed and with the full k-points, this state lies 27 meV per Ti below parallel spins. The list leaves out further states, from +16.7 up.", "In its magnetic order, a distortion shifts atoms by up to 0.02 Å, which is averaged out in the structure that is given."]}}